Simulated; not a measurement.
{"material": "amorphous Si₂Tb₂O₇ on InP", "family": "amorphous insulators on silicon, germanium and other cubic channels", "design": {"channel": "InP", "host": "Si", "guest": "Tb", "share": 0.5, "nitrogen": 0}, "what": "band alignment of amorphous Si₂Tb₂O₇ and InP(001), as the mean of 10 stacks", "method": "A stack is periodic, with two abrupt interfaces on InP(001), and has no native oxide, interlayer, hydrogen or fixed charge. Both of the channel's faces end in In. The insulator has just enough extra anions to take the electrons of the faces' cut bonds. The insulator was melted and quenched between the faces by the learned potential PET-MAD, with every mass set to 25 u, under restraints that keep the channel whole, its back bonds free of anions, the anions apart and the film unpolarised. Then r²SCAN relaxed it for up to about eight steps at one k-point, with the channel's inner planes held, and lined up the two sides by the potentials at their atoms. The insulator's edges are medians over 6 cells of the glass alone, which PET-MAD quenched and r²SCAN relaxed. They are from PBE0 with 1/ε∞ of exact exchange, in one snapshot of PET-MAD's zero-point and 300 K vibrations. The channel's edges are HSE06's at r²SCAN's lattice, with the valence edge raised as spin–orbit coupling raises r²SCAN's. The code is our DFT code, but for the channel's lattice and spin–orbit shift and the glass's ε∞, which are VASP's. The optical permittivity is from r²SCAN in VASP.", "check_against_measurements": {"summary": "This method failed its check, against internal photoemission from one group on 12 channels and photoemission from seven groups on silicon. Between channels, a change in the insulator's conduction edge over the channel's valence edge was 0.68 eV off (root mean square), where 0.5 was allowed and predicting no change gives 0.70. A change of insulator was 0.69 eV off for electrons, against 0.64, and 0.87 for holes, against 0.92. Without silica, both were about twice as far off as predicting no change. Against internal photoemission, the conduction edges of insulators other than silica lay 0.5 eV too low on silicon, on average, and 0.5 eV too high on germanium. Barriers for holes were 0.7 eV too high on average, and Al₂O₃'s and HfO₂'s on silicon 0.9 to 2.3 eV too high. Nine of the alloy channels weren't compared, SiGe among them. The channel's gap, which the barrier for electrons subtracts, is unchecked, as are the density, the permittivity and the bonds.", "properties": {}}, "known_limit": "Where our DFT code holds a lanthanide's 4f shell in the core, it uses pslibrary's PAW files with an added f projector. That projector was set by agreement with VASP, so a repeat in VASP isn't wholly independent.", "caveats": ["The potential feels no long-range field, and it sets where the ions near the interface end up, and so the interface's dipole. Melting eight pairs again in r²SCAN moved their mean barriers by up to 0.7 eV, and the standard errors leave that out.", "A stack has a gap if r²SCAN gives it over 0.3 eV at its one k-point. The others are averaged in, and the mean is unsound if they are the majority.", "The learned potential treated Tb as Y. DFT has Tb with its 4f shell in the core, so the edges leave out any 4f levels.", "By our own rule, a cell is partly crystallised if its cations' strongest Bragg peak is over half a perfect crystal's. Glassy ones have 0.15 to 0.4 of it, and some lie between.", "The hybrid's gaps of these glasses can miss those of real films by about 2 eV either way. Silica's is 9.9 eV against a measured 8.9 (Afanas'ev and Stesmans, 2000)."], "percent_of_stacks_with_a_gap": 100.0, "channel_gap_ev": 1.329, "values": {"electron_barrier_ev": 3.261, "hole_barrier_ev": 2.652, "insulator_gap_ev": 7.243, "density_g_cm3": 5.251, "optical_permittivity": 2.98}, "standard_errors_of_sampling": {"electron_barrier_ev": 0.175, "hole_barrier_ev": 0.156, "insulator_gap_ev": 0.114, "density_g_cm3": 0.046, "optical_permittivity": 0.019}, "standard_deviation_between_stacks_ev": 0.469, "with_the_glass_edges_from": {"r2scan": {"electron_barrier_ev": 2.355, "hole_barrier_ev": 1.097}, "hse06": {"electron_barrier_ev": 2.673, "hole_barrier_ev": 1.834}, "dielectric_dependent_pbe0_at_rest": {"electron_barrier_ev": 3.297, "hole_barrier_ev": 2.799}}, "partly_crystallised_but_counted_with_the_rest": {"stacks": "0 of 10", "cells_of_the_glass": "0 of 6"}, "definitions": "The barrier for holes is the channel's valence edge less the insulator's, and that for electrons is the insulator's conduction edge less the channel's. By our own rule, the glass's valence edge passes over one filled level for every 20 anions, which in oxides usually puts it 0.2 to 0.7 eV under the highest, and with nitrogen can put it further. Its conduction edge passes over up to as many empty levels that are spread over fewer than ten atoms.", "run_times": ["r²SCAN and HSE06 on the channel's crystal in our DFT code (8 atoms): 28 s on 16 vCPUs (AMD EPYC).", "melt, quench and vibrations of the glass with PET-MAD, 6 runs (110 atoms): 1,655 to 3,302 s each on 4 vCPUs (AMD EPYC).", "r²SCAN relaxation of the glass in our DFT code, 6 runs (110 atoms): 213 to 869 s each on 16 vCPUs (AMD EPYC, Intel Xeon).", "levels of the glass in our DFT code, once with HSE06 and twice with dielectric-dependent PBE0, 6 runs (110 atoms): 219 to 631 s each on 16 vCPUs (AMD EPYC, Intel Xeon).", "melt and quench of the insulator on the channel with PET-MAD, 10 runs (243 atoms): 1,167 to 7,077 s each on 16 vCPUs (AMD EPYC).", "r²SCAN relaxation of the stack in our DFT code, 10 runs (243 atoms): 232 to 1,166 s each on 16 vCPUs (Intel Xeon)."]}